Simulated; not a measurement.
{"what": "The passage of one Pd atom through graphene with no defect, at 4% biaxial tension.", "series": ["Metals through graphene with no defect, at 4% biaxial tension (the metal changes)", "Pd through graphene with no defect, under biaxial tension (the strain changes)"], "method": "Plane-wave PAW DFT in our DFT code, with a smooth cutoff about 390 eV, Gaussian smearing of 0.05 eV, a dipole correction and a search for lower electronic states at each minimum and top. Structures, and every value that names no other method, are from r²SCAN+rVV10 on a shifted 2×2 k-mesh, at its own lattice constant. The values of HSE06+rVV10, rev-vdW-DF2, RPBE are single points at those structures, and not their own minima or saddles. HSE06's rVV10 has our DFT code's own fitted damping. RPBE has no dispersion. Each value under energies includes the change that r²SCAN+rVV10 gave on a shifted 4×4 k-mesh. The periodic cell is neutral, with one guest, and the sheet free-standing, with no substrate, metal film or field. Energies are static, with no zero-point or thermal terms, and with collinear spin and no spin–orbit coupling.", "search": "The learned potential PET-MAD-S 1.6 proposed the structures: it dropped the atom on up to ten spots of each face (or of one, where they're alike) and put it at 16 random places in the sheet, all within 2.3 Å of the cell's middle, and relaxed 6 ways through, of which 1 had its minima relaxed in DFT. The minima and tops given here were then relaxed in r²SCAN+rVV10, with every atom free and the cell fixed, the tops by a climbing elastic band. The atom was also dropped on any of the usual sites that those lacked in r²SCAN+rVV10 itself. The path is the lowest over all those hops, which may be joined through copies by symmetry. Hops that looked far lower than the highest weren't climbed. No path was tried on which the atom stays behind in place of one of the sheet's, so a lower route may exist.", "lab_check": "The barriers are unchecked, as we found no measured one for a metal's passage through a known opening. Against related measurements, mostly on supported sheets or bulk crystals, r²SCAN+rVV10 missed two of our marks. Taking a top under the free atom's energy plus 0.3 eV as passable, it gave 4 of 5 reported outcomes (3 of them inferred with DFT's help), but not the only one that was blocked, Au at bilayer silica. For K on graphene it gave a binding 46% (0.46 eV) stronger, and a height just over 7% lower, than those on graphite, against marks of 25% and 7%. It met our marks on 6 bond lengths in graphene's holes (1.2% off on average; 4 are EXAFS fits of N-doped carbon powders) and on adatoms' sites and magnetism (5 of 6 right, but not Co's site).", "known_errors": "The search can miss a lower path or minimum. A second one, with other random starts and twice the effort, moved 5 of 58 random cases' barriers by over 0.1 eV: one down by 0.4 eV (53%), and four up by 8 to 14%. Another learned potential led DFT to a barrier over 0.1 eV lower in 2 of 27 (by 4 to 5%), and to such a deeper minimum in 1 of 28 (by 7% of its binding). Cells about twice as large moved 10 barriers by 0.05 eV on average (1.5% of their mean, but 45% of the smallest), and their binding energies by up to 7%, though the cases that depend most on the k-mesh weren't among them. In 4 cases VASP, on the same structures, differed by up to 0.02 eV in the barrier (at most 8%) and up to 0.13 eV in the binding energy (29% of that one).", "definitions": "A minimum counts if the guest has pulled none of the sheet's atoms from its place, or else only where no other was found. A landing is the lowest such one that an atom dropped from that side relaxed into, which can lie within the sheet, or at which the proposed paths stopped at over 0.5 Å from the middle on that side, if the way from there has the same top. A barrier is the path's top over that landing, so it leaves out the energy to get away again afterwards. The binding energy is the free atom's and the empty sheet's, less that of the deepest minimum that counts, which needn't lie on the path. A height is over the sheet's middle plane, as that lies about the atom. The solid metal is fcc Pd.", "empty_sheet": {"cell": "C72", "unstrained_lattice_constant_A": 2.455, "faces_are_alike": true, "widest_straight_channel_radius_to_the_nuclei_A": 1.47, "buckling_A": 0.0, "cell_moment_muB": {"r²SCAN+rVV10": 0.0, "HSE06+rVV10": 0.0, "rev-vdW-DF2": 0.0, "RPBE": 0.0}, "work_function_of_the_upper_face_eV": 4.6}, "free_atom_moment_muB": {"r²SCAN+rVV10": 0.0, "HSE06+rVV10": 0.0, "rev-vdW-DF2": 0.0, "RPBE": 0.0}, "energies": {"barrier_from_above_eV": {"r²SCAN+rVV10": 9.32, "HSE06+rVV10": 9.89, "rev-vdW-DF2": 9.14, "RPBE": 9.43}, "binding_energy_eV": {"r²SCAN+rVV10": 1.79, "HSE06+rVV10": 1.44, "rev-vdW-DF2": 1.55, "RPBE": 0.89}, "top_over_the_free_atom_eV": {"r²SCAN+rVV10": 7.53, "HSE06+rVV10": 8.45, "rev-vdW-DF2": 7.59, "RPBE": 8.54}, "deepest_minimum_over_the_solid_metal_eV": {"r²SCAN+rVV10": 2.65}, "top_over_the_solid_metal_eV": {"r²SCAN+rVV10": 11.97}}, "agreement": {"barrier_from_above": "The 4 functionals span 0.75 eV (8% of r²SCAN+rVV10's value), and agree on the sign.", "binding_energy": "The 4 functionals span 0.90 eV (50% of r²SCAN+rVV10's value), and agree on the sign.", "top_over_the_free_atom": "The 4 functionals span 1.01 eV (13% of r²SCAN+rVV10's value), and agree on the sign."}, "rates": {"about": "log₁₀ of the passages a second of an atom at the upper landing, by Arrhenius's law with an assumed, and not calculated, attempt frequency of 10¹³ per second. It leaves out getting away on the far side, and the atom's leaving by easier ways.", "at_100_C": {"r²SCAN+rVV10": -112.9, "HSE06+rVV10": -120.6, "rev-vdW-DF2": -110.4, "RPBE": -114.4, "spread_in_decades": 10.1}, "at_400_C": {"r²SCAN+rVV10": -56.8, "HSE06+rVV10": -61.0, "rev-vdW-DF2": -55.4, "RPBE": -57.6, "spread_in_decades": 5.6}}, "landing_from_above": {"height_A": 2.03, "nearest_neighbours_A": {"C": [2.13, 2.13]}, "guest_hirshfeld_moment_muB": 0.0, "guest_bader_charge_e": 0.23, "largest_move_of_a_sheet_atom_A": 0.08, "cell_moment_muB": {"r²SCAN+rVV10": 0.0, "HSE06+rVV10": 0.0, "rev-vdW-DF2": 0.0, "RPBE": 0.0}, "work_function_of_the_upper_face_eV": 4.23}, "top_of_the_path": {"height_A": -0.51, "nearest_neighbours_A": {"C": [1.93, 1.99, 2.01, 2.06]}, "guest_hirshfeld_moment_muB": 0.04, "guest_bader_charge_e": 0.48, "sheet_bonds_opened": ["C–C from 1.47 to 3.45 Å", "C–C from 1.47 to 3.02 Å"], "largest_move_of_a_sheet_atom_A": 2.0, "cell_moment_muB": {"r²SCAN+rVV10": 0.0, "HSE06+rVV10": 0.0, "rev-vdW-DF2": 0.0, "RPBE": 0.0}, "work_function_of_the_upper_face_eV": 4.68, "energy_of_bending_the_sheet_alone_eV": 12.21}, "path": {"about": "From above to below, in r²SCAN+rVV10, without the finer mesh. Energies count from the landing from above, and the images' include the smearing's entropy.", "steps": [{"minimum_eV": 0.0, "height_A": 2.03, "nearest_neighbours_A": {"C": [2.13, 2.13]}}, {"hop": "climbed", "top_eV": 9.34, "images_height_A": [2.03, 1.7, 1.25, 0.67, -0.51, -0.98, -1.63, -1.95, -2.03], "images_eV": [0.0, 1.82, 7.54, 7.52, 9.38, 7.35, 3.96, 0.34, 0.0], "images_cell_moment_muB": [0, 0, 0, 0, 0, 0, 0, 0, 0]}, {"minimum_eV": 0.0, "height_A": -2.03, "nearest_neighbours_A": {"C": [2.13, 2.13]}}]}, "structures": {"about": "Cartesian positions in Å, from r²SCAN+rVV10, of the guest and of 24 of the sheet's atoms about its way.", "cell": [[15.318, 0.0, 0.0], [-7.659, 13.265, 0.0], [0.0, 0.0, 14.0]], "empty": ["C 0.00 1.47 0.00", "C 1.28 0.74 0.00", "C -1.28 3.68 0.00", "C 0.00 2.95 0.00", "C 2.55 -2.95 0.00", "C 1.28 -0.74 0.00", "C 2.55 -1.47 0.00", "C 2.55 1.47 0.00", "C 3.83 0.74 0.00", "C 1.28 3.68 0.00", "C 2.55 2.95 0.00", "C 3.83 -0.74 0.00", "C -3.83 0.74 0.00", "C -2.55 -2.95 0.00", "C -1.28 -3.68 0.00", "C -3.83 -0.74 0.00", "C -2.55 -1.47 0.00", "C -2.55 1.47 0.00", "C -1.28 0.74 0.00", "C -2.55 2.95 0.00", "C 0.00 -2.95 0.00", "C 1.28 -3.68 0.00", "C -1.28 -0.74 0.00", "C 0.00 -1.47 0.00"], "landing_from_above": ["Pd -1.28 0.00 2.07", "C 0.02 1.49 0.02", "C 1.29 0.74 0.00", "C -1.28 3.69 0.00", "C 0.01 2.96 0.01", "C 2.56 -2.95 0.00", "C 1.29 -0.74 0.00", "C 2.56 -1.48 0.00", "C 2.56 1.47 -0.01", "C 3.83 0.74 -0.01", "C 1.28 3.69 0.00", "C 2.56 2.95 0.00", "C 3.83 -0.74 0.00", "C -3.84 0.74 0.00", "C -2.56 -2.96 0.01", "C -1.28 -3.69 0.01", "C -3.84 -0.74 0.00", "C -2.57 -1.49 0.02", "C -2.57 1.49 0.02", "C -1.28 0.75 0.07", "C -2.56 2.96 0.01", "C 0.01 -2.96 0.01", "C 1.28 -3.69 0.01", "C -1.28 -0.75 0.08", "C 0.02 -1.49 0.03"], "top_of_the_path": ["Pd -0.61 0.23 -0.86", "C 0.36 1.51 0.21", "C 1.55 0.78 0.32", "C -1.25 3.61 -0.10", "C 0.13 2.92 0.08", "C 2.64 -2.95 0.12", "C 1.51 -0.73 0.22", "C 2.71 -1.49 0.20", "C 2.76 1.51 0.27", "C 3.98 0.75 0.22", "C 1.38 3.70 0.13", "C 2.67 2.98 0.20", "C 3.96 -0.73 0.21", "C -4.03 0.71 -0.20", "C -2.63 -2.96 -0.29", "C -1.28 -3.61 -0.17", "C -4.05 -0.77 -0.21", "C -2.92 -1.56 -0.69", "C -2.85 1.48 -0.67", "C -2.40 0.58 -1.65", "C -2.58 2.93 -0.29", "C 0.08 -2.86 -0.06", "C 1.34 -3.65 0.05", "C -2.22 -0.73 -1.55", "C 0.28 -1.43 0.00"]}, "run_times": ["relaxation with r²SCAN+rVV10 in our DFT code (2 atoms): 4 s on 8 vCPUs (AMD EPYC).", "starting structures, relaxed by the learned potential PET-MAD-S 1.6 (72 atoms): 54 s on 4 vCPUs (AMD EPYC).", "r²SCAN+rVV10 relaxations in our DFT code, with searches for lower electronic states, 6 runs (72 to 73 atoms): 68 to 918 s each on 16 vCPUs (AMD EPYC, Intel Xeon).", "a search for resting places and paths, by the learned potential PET-MAD-S 1.6 (73 atoms): 833 s on 8 vCPUs (AMD EPYC).", "r²SCAN+rVV10 climbing elastic band in our DFT code, with a search for lower electronic states at its top (73 atoms): 3,310 s on 16 vCPUs (Intel Xeon).", "single points in our DFT code, with searches for lower electronic states, by r²SCAN+rVV10, rev-vdW-DF2, RPBE, 4 runs (1 to 73 atoms): 144 to 501 s each on 16 vCPUs (AMD EPYC).", "HSE06+rVV10 single point in our DFT code, started from r²SCAN+rVV10's, with searches for lower electronic states, 2 runs (73 atoms): 27 to 34 s each on one H100.", "single points in our DFT code, with searches for lower electronic states, by r²SCAN+rVV10 (72 atoms): 166 s on 16 vCPUs (AMD EPYC).", "HSE06+rVV10 single point in our DFT code, started from r²SCAN+rVV10's, with searches for lower electronic states, 2 runs (1 to 72 atoms): 19 to 21 s each on one H200.", "r²SCAN+rVV10 relaxation of the solid metal in our DFT code (1 atoms): 17 s on 8 vCPUs (AMD EPYC)."]}